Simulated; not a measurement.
{"material": "amorphous Sb₅₇Te₂₈Se₁₅", "family": "selector and phase-change alloys", "design": {"base": "Sb", "second": "Te", "second_percent": 28, "third": "Se", "third_percent": 15, "fourth": null, "fourth_percent": 0}, "nominal_atomic_percent": {"Sb": 57.0, "Se": 15.0, "Te": 28.0}, "method": "One cell of this glass, which learned potentials quenched from the melt and DFT then relaxed. One cell's values scatter about the glass's. The melts were cooled under a load, which was chosen to bring six trial glasses near their measured densities. So fast a quench leaves more disorder than a real glass has, and the composition may really crystallise or unmix. The cells were relaxed in r²SCAN+rVV10 at one k-point, without spin, first by VASP and then more tightly by our DFT code, which moved this cell's atoms by up to 0.04 Å. The density, the neighbours, the spectrum and HSE06's levels are our DFT code's, of the cells as it left them. The moduli, the formation energy and any dielectric constant are VASP's, of the cells as VASP had left them. A cell counts as relaxed if no force is over 0.15 eV/Å. A learned potential proposes how the ions follow a strain or a field, and directions in which it slides are pinned. That can leave one cell's modulus a fifth too high. The moduli are Voigt's averages, an upper bound. Neighbours are counted within 0.4 Å of the sum of their covalent radii but not across four-membered rings, and their means are over the atoms. The mean bond length averages each kind of bond's median. The formation energy is from the elements' crystals and molecules, whose runs had their own cutoff and k-meshes, with no correction. The electrons' responses are plain r²SCAN's. The spectrum is our DFT code's, of independent electrons on a 2×2×2 mesh, with the empty bands raised by HSE06's shift. Tauc's line is fitted where α is 100,000 to 400,000 per cm. The index is at 1550 nm, from that spectrum alone. The index leaves out the defects' absorption, below the Tauc gap or under 0.25 eV in r²SCAN. A nearly gapless cell's index can be a fifth from the others'. In plain r²SCAN this cell's gap is 0.51 eV at Γ, but 0.23 eV on the spectrum's mesh, so a gap at Γ overstates its band gap.", "check_against_measurements": {"summary": "Against measurements on chalcogenide films and glasses, this method's mean error, and its root-mean-square error in a change, were: density 3% low and 4% (32 cases, and 1 with no value); Young's modulus 14% low and 20% (32 cases); index 7% high and 11% (18 cases); dielectric constant κ 4% high and 24% (8 cases, and 2 with no value); Tauc gap 22% low and 29% (27 cases). Over amorphous materials of all sorts, they were 1% high and 2% for 50 bond lengths, and 1% high and 13% for 53 coordination numbers. Between like materials the Tauc gap did no better than predicting no change. There were too few cases to judge dielectric constant κ. No formation energy or thermal conductivity was compared. The check didn't have our DFT code's relaxation, spectra and levels, so the errors with those are untested.", "properties": {"density": {"bar": "met", "least_change_taken_as_resolved": "10%"}, "Young's modulus": {"bar": "missed, with an error in a change of 20%, against a bar of 13% and 44% for predicting no change", "least_change_taken_as_resolved": "22%"}, "refractive index": {"bar": "missed, with an error in a change of 11%, against a bar of 3.5% and 22% for predicting no change", "least_change_taken_as_resolved": "13%"}, "mean bond length": {"bar": "missed, with an error in a change of 2.7% among films, against a bar of 2% and 22% for predicting no change", "least_change_taken_as_resolved": "4%"}, "mean coordination number": {"bar": "missed, with an error in a change of 13% (15% among films), against a bar of 10% and 69% for predicting no change", "least_change_taken_as_resolved": "17%"}}, "failed": {"Tauc gap, between like materials": "an error in a change of 29%, against a bar of 9% and 24% for predicting no change"}}, "atoms_in_the_cell": {"Sb": 58, "Se": 15, "Te": 28}, "density_g_per_cm3": 5.967, "youngs_modulus_gpa": null, "mean_coordination": 2.911, "mean_bond_length_angstrom": 2.877, "formation_energy_ev_per_atom": -0.016, "refractive_index": 5.694, "tauc_gap_ev": 0.394, "bulk_modulus_gpa": null, "shear_modulus_gpa": null, "hse06_gap_between_levels_at_gamma_ev": 0.695, "failures": ["It gave no response to a field. The electrons didn't reach self-consistency."], "structure_from_the_learned_potential": {"cubic_cell_side_angstrom": 14.746, "positions_angstrom": {"Sb": [[1.42, 4.142, 13.112], [4.39, 5.812, 13.194], [5.572, 2.927, 9.55], [14.618, 8.281, 8.029], [13.067, 13.069, 4.356], [10.791, 1.492, 11.926], [11.725, 8.299, 8.739], [11.133, 3.224, 0.921], [3.168, 13.81, 13.31], [9.178, 11.228, 4.233], [6.938, 8.737, 5.842], [10.643, 8.894, 13.458], [8.445, 6.971, 8.989], [6.068, 8.034, 14.246], [0.083, 0.139, 0.978], [12.059, 0.449, 7.882], [3.502, 14.266, 2.926], [11.544, 11.35, 2.558], [0.488, 5.546, 10.681], [5.307, 2.101, 6.016], [2.68, 9.934, 4.299], [12.429, 5.231, 12.442], [8.243, 4.735, 13.01], [1.598, 6.383, 3.985], [9.537, 6.74, 6.277], [5.753, 6.95, 7.854], [12.773, 11.886, 12.331], [9.604, 0.904, 4.907], [13.372, 2.874, 4.953], [14.601, 0.664, 11.471], [3.614, 7.699, 2.26], [14.693, 10.102, 10.387], [7.696, 9.599, 10.073], [1.032, 8.441, 14.281], [10.196, 13.539, 1.197], [5.327, 10.905, 4.697], [13.987, 5.656, 6.311], [6.769, 1.013, 11.363], [6.212, 5.354, 10.948], [0.962, 4.27, 1.909], [5.416, 12.517, 7.132], [5.81, 6.359, 3.582], [8.264, 2.904, 8.349], [5.496, 12.426, 1.752], [0.778, 13.777, 9.035], [12.34, 7.193, 4.441], [2.786, 1.063, 0.604], [2.233, 11.85, 10.582], [3.388, 10.623, 8.164], [7.631, 9.81, 2.221], [13.78, 10.589, 6.334], [7.756, 5.896, 1.468], [2.935, 0.986, 8.947], [1.285, 3.148, 7.778], [4.736, 10.183, 12.698], [6.96, 12.105, 12.489], [4.251, 4.074, 2.748], [11.637, 5.502, 7.965]], "Se": [[5.201, 8.87, 9.747], [11.247, 9.135, 6.066], [0.489, 13.44, 13.424], [8.108, 7.739, 12.596], [10.689, 13.585, 6.2], [10.907, 2.564, 6.71], [2.518, 5.069, 9.158], [14.233, 0.602, 6.526], [10.919, 5.649, 14.513], [12.169, 7.668, 11.553], [11.716, 13.896, 13.757], [2.237, 1.681, 11.742], [10.507, 10.738, 11.594], [9.104, 0.32, 10.297], [14.62, 6.17, 14.379]], "Te": [[1.573, 12.049, 6.365], [7.938, 10.867, 7.534], [1.037, 2.008, 3.605], [5.406, 13.557, 10.291], [12.825, 11.904, 8.676], [10.155, 4.219, 10.88], [9.204, 3.863, 2.921], [7.84, 13.607, 3.46], [5.538, 3.72, 14.674], [13.798, 2.979, 9.653], [13.333, 10.16, 14.539], [13.848, 2.599, 13.853], [8.805, 11.092, 14.726], [0.789, 12.593, 2.624], [6.163, 14.152, 14.322], [2.685, 8.075, 6.403], [3.372, 4.526, 5.571], [8.925, 1.941, 13.999], [1.938, 8.099, 11.62], [7.444, 4.633, 6.213], [14.404, 8.706, 3.257], [7.468, 0.466, 7.073], [5.761, 1.649, 3.226], [9.632, 7.857, 2.321], [3.255, 11.291, 0.138], [13.014, 4.731, 2.657], [11.909, 0.735, 2.949], [3.387, 0.028, 6.235]]}}, "structure_relaxed_by_dft": {"cubic_cell_side_angstrom": 14.872, "positions_angstrom": {"Sb": [[1.599, 4.223, 13.1], [4.505, 6.043, 13.464], [5.591, 2.985, 9.835], [14.696, 8.461, 8.306], [13.223, 13.312, 4.366], [10.869, 1.63, 12.029], [11.872, 8.266, 8.993], [11.145, 3.248, 0.854], [3.238, 14.061, 13.398], [9.372, 11.345, 4.336], [6.996, 8.684, 5.806], [10.706, 9.052, 13.714], [8.311, 6.877, 9.02], [6.276, 8.255, 14.366], [0.147, 0.06, 0.93], [12.182, 0.52, 7.97], [3.687, 14.334, 2.935], [11.702, 11.491, 2.652], [0.536, 5.625, 10.764], [5.278, 2.143, 6.103], [2.715, 9.983, 4.043], [12.617, 5.328, 12.552], [8.39, 4.933, 13.1], [1.52, 6.45, 3.949], [9.653, 6.708, 6.41], [5.73, 6.924, 7.782], [12.849, 12.064, 12.488], [9.655, 0.901, 5.072], [13.408, 2.924, 5.064], [14.763, 0.785, 11.534], [3.595, 7.641, 2.164], [14.728, 10.397, 10.509], [7.653, 9.526, 10.047], [0.959, 8.569, 14.407], [10.323, 13.61, 1.248], [5.375, 10.854, 4.611], [14.152, 5.626, 6.391], [6.854, 0.974, 11.491], [6.242, 5.462, 11.166], [0.649, 4.205, 1.864], [5.349, 12.434, 7.053], [5.735, 6.244, 3.557], [8.232, 2.885, 8.515], [5.641, 12.517, 1.697], [0.824, 14.04, 9.116], [12.415, 7.206, 4.598], [2.857, 1.028, 0.705], [2.236, 12.014, 10.554], [3.236, 10.693, 8.13], [7.882, 9.805, 2.408], [13.83, 10.648, 6.538], [7.753, 5.911, 1.408], [3.067, 0.986, 8.916], [1.386, 3.208, 7.837], [4.849, 10.294, 12.729], [7.043, 12.214, 12.537], [4.189, 3.971, 2.672], [11.829, 5.511, 8.104]], "Se": [[5.173, 8.836, 9.721], [11.322, 9.074, 6.259], [0.577, 13.588, 13.503], [8.278, 7.829, 12.694], [10.841, 13.755, 6.319], [10.946, 2.583, 6.833], [2.576, 5.157, 9.241], [14.364, 0.766, 6.591], [11.042, 5.669, 14.609], [12.408, 7.769, 11.772], [11.923, 14.045, 14.052], [2.255, 1.833, 11.783], [10.629, 10.847, 11.81], [9.253, 0.404, 10.423], [14.803, 6.244, 14.483]], "Te": [[1.483, 12.104, 6.302], [7.895, 10.83, 7.529], [0.973, 2.079, 3.706], [5.681, 13.581, 10.292], [12.839, 12.075, 8.773], [10.288, 4.331, 10.943], [9.138, 3.812, 2.788], [7.872, 13.639, 3.642], [5.572, 3.816, 14.851], [13.977, 3.052, 9.713], [13.436, 10.367, 14.685], [14.294, 2.739, 14.183], [8.85, 11.116, 0.078], [0.743, 12.732, 2.643], [6.265, 14.274, 14.405], [2.55, 8.145, 6.137], [3.404, 4.515, 5.594], [8.948, 2.027, 14.044], [1.847, 8.271, 11.741], [7.493, 4.535, 6.269], [14.467, 8.602, 3.235], [7.534, 0.463, 7.141], [5.786, 1.632, 3.282], [9.792, 7.788, 2.3], [3.362, 11.488, 14.865], [12.92, 4.784, 2.712], [12.027, 0.679, 2.961], [3.366, 14.847, 6.231]]}}, "structure_as_vasp_had_left_it": {"cubic_cell_side_angstrom": 14.869, "positions_angstrom": {"Sb": [[1.61, 4.22, 13.108], [4.487, 6.049, 13.473], [5.584, 2.984, 9.838], [14.697, 8.448, 8.313], [13.224, 13.317, 4.387], [10.884, 1.617, 12.034], [11.87, 8.261, 9.031], [11.151, 3.241, 0.858], [3.24, 14.079, 13.38], [9.381, 11.343, 4.358], [6.991, 8.649, 5.79], [10.693, 9.062, 13.718], [8.308, 6.874, 9.047], [6.264, 8.264, 14.378], [0.131, 0.056, 0.921], [12.173, 0.53, 7.978], [3.659, 14.313, 2.934], [11.709, 11.493, 2.656], [0.545, 5.635, 10.771], [5.285, 2.136, 6.092], [2.689, 9.993, 4.044], [12.62, 5.315, 12.536], [8.397, 4.939, 13.102], [1.504, 6.447, 3.958], [9.647, 6.713, 6.424], [5.732, 6.882, 7.78], [12.849, 12.066, 12.479], [9.653, 0.901, 5.051], [13.403, 2.921, 5.07], [14.754, 0.781, 11.522], [3.578, 7.643, 2.155], [14.746, 10.396, 10.523], [7.629, 9.532, 10.048], [0.961, 8.568, 14.442], [10.308, 13.615, 1.25], [5.372, 10.84, 4.584], [14.155, 5.631, 6.387], [6.864, 0.968, 11.495], [6.236, 5.47, 11.171], [0.644, 4.203, 1.866], [5.369, 12.43, 7.031], [5.723, 6.24, 3.55], [8.238, 2.88, 8.521], [5.619, 12.496, 1.682], [0.832, 14.03, 9.095], [12.389, 7.219, 4.601], [2.845, 1.038, 0.708], [2.262, 12.018, 10.557], [3.258, 10.682, 8.13], [7.889, 9.793, 2.428], [13.817, 10.65, 6.544], [7.745, 5.907, 1.39], [3.084, 0.99, 8.903], [1.397, 3.228, 7.829], [4.835, 10.292, 12.71], [7.045, 12.207, 12.522], [4.176, 3.957, 2.662], [11.834, 5.504, 8.117]], "Se": [[5.15, 8.821, 9.708], [11.321, 9.087, 6.266], [0.574, 13.586, 13.487], [8.268, 7.839, 12.697], [10.853, 13.753, 6.308], [10.944, 2.593, 6.82], [2.594, 5.16, 9.251], [14.362, 0.763, 6.6], [11.047, 5.669, 14.6], [12.436, 7.774, 11.778], [11.91, 14.053, 14.044], [2.255, 1.83, 11.769], [10.623, 10.85, 11.8], [9.267, 0.402, 10.412], [14.811, 6.233, 14.49]], "Te": [[1.484, 12.111, 6.31], [7.898, 10.812, 7.513], [0.974, 2.065, 3.704], [5.69, 13.576, 10.266], [12.847, 12.093, 8.785], [10.293, 4.33, 10.929], [9.131, 3.808, 2.786], [7.87, 13.632, 3.637], [5.57, 3.812, 14.847], [13.971, 3.065, 9.709], [13.424, 10.38, 14.696], [14.284, 2.731, 14.175], [8.838, 11.118, 0.085], [0.76, 12.727, 2.639], [6.257, 14.276, 14.389], [2.55, 8.151, 6.148], [3.406, 4.518, 5.593], [8.94, 2.027, 14.036], [1.856, 8.276, 11.765], [7.495, 4.537, 6.265], [14.459, 8.609, 3.234], [7.537, 0.455, 7.136], [5.786, 1.622, 3.265], [9.809, 7.779, 2.279], [3.345, 11.489, 14.851], [12.903, 4.781, 2.721], [12.024, 0.69, 2.956], [3.37, 14.837, 6.218]]}}, "notes_on_the_results": {"why_null": "Values of youngs_modulus_gpa, bulk_modulus_gpa and shear_modulus_gpa that aren't known to be sound are left out."}, "run_times": ["melt and quench on a learned NEP in LAMMPS, and an anneal on PET-MAD-S 1.6, 6 runs (99 to 101 atoms): 1,009 to 1,516 s each on 4 vCPUs (AMD EPYC).", "r²SCAN+rVV10 relaxation in our DFT code, 6 runs (99 to 101 atoms): 123 to 148 s each on 8 vCPUs (AMD EPYC).", "r²SCAN optical spectrum and HSE06 levels in our DFT code, 6 runs (99 to 101 atoms): 142 to 240 s each on 16 vCPUs (AMD EPYC)."]}